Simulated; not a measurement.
{"formula": "WFePt4", "space_group": "P4/mmm", "property": "altermagnetism and spin splitting", "method": {"name": "r²SCAN", "program": "dft", "known_error": "Its classing of a given order agreed with a second analysis for all 137 antiferromagnets in our tests, so it is as sure as the calculated order and structure."}, "notes": ["The values leave out spin–orbit coupling.", "The remaining notes are on the crystal's structure and ground state.", "r²SCAN puts the magnetic metals Cr, Fe and Co too low in energy beside many of their compounds, so one that has been made can seem unstable, most of all where that element is among its competing phases.", "r²SCAN can give a metal moments that are too large, or that the real one lacks, and can choose the wrong order."], "structure": {"cell": {"a": 2.758, "c": 11.71}, "sites": [["W", "1a", 0, 0, 0], ["Fe", "1d", 0.5, 0.5, 0.5], ["Pt", "2g", 0, 0, 0.3469], ["Pt", "2h", 0.5, 0.5, 0.1641]], "relaxed_in": "r²SCAN", "starting_structure": "a calculated one from the Alexandria database"}, "values": {"is_altermagnet": false, "largest_spin_moment_within_a_sphere_μB": 3.35}, "ground_state": {"method": "r²SCAN", "program": "dft", "energy_above_hull_meV_per_atom": 24, "magnetic_order": "antiferromagnetic"}, "notes_on_the_results": {"notes": ["In the calculated order, spins are parallel out to 11.37 Å, and opposed in 1/3 of the Fe–Fe pairs at 11.70 Å and in all at 12.03 Å. The real crystal's pattern can be another.", "It isn't an altermagnet, since a translation takes one spin's atoms to the other's, which makes the two spins' bands the same at every k-point. None of the orders that were searched is one."]}}